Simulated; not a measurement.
{"material": "amorphous Ta₅₄Ti₂₈Si₁₈ oxide", "family": "optical oxide films and glasses", "design": {"base": "Ta", "second": "Ti", "second_percent": 28, "third": "Si", "third_percent": 18, "fourth": null, "fourth_percent": 0}, "nominal_atomic_percent": {"O": 69.42, "Si": 5.5, "Ta": 16.51, "Ti": 8.56}, "method": "One cell of this glass, which learned potentials quenched from the melt and DFT then relaxed. One cell's values scatter about the glass's. Springs kept the hot anions from pairing. So fast a quench leaves more disorder than a real glass has, and the composition may really crystallise or unmix. VASP then calculated the cells in r²SCAN+rVV10 at one k-point, without spin. A cell counts as relaxed if no force is over 0.15 eV/Å. A learned potential proposes how the ions follow a strain or a field, and directions in which it slides are pinned. That can leave one cell's modulus a fifth too high. The moduli are Voigt's averages, an upper bound. Neighbours are counted within 1.32 times the cation's usual distance to its three nearest anions, and their means are over the cations. The mean bond length averages each kind of bond's median. The formation energy is from the elements' crystals and molecules, whose runs had their own cutoff and k-meshes, with no correction. The electrons' responses are plain r²SCAN's. The spectrum is of independent electrons on a finer mesh, with the empty bands raised by HSE06's shift. Tauc's line is fitted where α is 30,000 to 200,000 per cm, and no gap is given where it ends well below the cells' lowest transitions. The index is at 633 nm, from ε∞ in a finite field, with that spectrum's dispersion.", "check_against_measurements": {"summary": "Against measurements on dense films and bulk glasses of oxides and oxynitrides, this method's mean error, and its root-mean-square error in a change, were: density 1% low and 5% (45 cases); Young's modulus 18% low and 21% (29 cases); index 1% high and 3% (34 cases); dielectric constant κ 3% low and 37% (76 cases); Tauc gap 13% low and 23% (31 cases, and 1 with no value). Over amorphous materials of all sorts, they were 1% high and 2% for 50 bond lengths, and 1% high and 13% for 53 coordination numbers. No formation energy or thermal conductivity was compared.", "properties": {"density": {"bar": "met", "least_change_taken_as_resolved": "12%"}, "Young's modulus": {"bar": "missed, with an error in a change of 21% (23% among films), against a bar of 11% and 64% for predicting no change", "least_change_taken_as_resolved": "26%"}, "refractive index": {"bar": "missed, with an error in a change of 4.1% among films, against a bar of 3.5% and 19% for predicting no change", "least_change_taken_as_resolved": "7%"}, "dielectric constant κ": {"bar": "missed, with an error in a change of 37% (45% among films), against a bar of 15% and 90% for predicting no change", "least_change_taken_as_resolved": "57%"}, "Tauc gap": {"bar": "missed, with an error in a change of 23%, against a bar of 9% and 39% for predicting no change", "least_change_taken_as_resolved": "26%"}, "mean bond length": {"bar": "missed, with an error in a change of 2.7% among films, against a bar of 2% and 22% for predicting no change", "least_change_taken_as_resolved": "4%"}, "mean coordination number": {"bar": "missed, with an error in a change of 13% (15% among films), against a bar of 10% and 69% for predicting no change", "least_change_taken_as_resolved": "17%"}}}, "atoms_in_the_cell": {"O": 68, "Si": 6, "Ta": 16, "Ti": 8}, "density_g_per_cm3": 5.658, "youngs_modulus_gpa": 82.167, "mean_coordination": 5.167, "mean_bond_length_angstrom": 1.875, "formation_energy_ev_per_atom": -3.063, "static_dielectric_constant": 17.026, "refractive_index": 2.034, "tauc_gap_ev": 4.534, "bulk_modulus_gpa": 66.261, "shear_modulus_gpa": 31.766, "electronic_dielectric_constant": 3.97, "hse06_gap_between_levels_at_gamma_ev": 4.544, "failures": [], "structure_from_the_learned_potential": {"cubic_cell_side_angstrom": 11.005, "positions_angstrom": {"O": [[0.51, 8.432, 3.578], [6.33, 10.229, 8.738], [10.518, 6.1, 6.91], [0.448, 1.162, 8.039], [10.762, 6.007, 0.519], [7.849, 10.254, 0.313], [4.15, 10.341, 6.206], [8.269, 0.012, 4.079], [1.613, 5.849, 2.431], [0.454, 4.493, 8.924], [4.56, 5.684, 10.364], [4.762, 3.645, 5.676], [1.591, 10.99, 3.376], [1.409, 6.515, 5.292], [1.426, 10.311, 9.724], [8.172, 7.36, 7.096], [4.283, 0.641, 1.654], [8.847, 8.95, 2.52], [8.019, 7.039, 0.855], [8.804, 3.209, 10.551], [9.838, 0.924, 5.994], [6.018, 3.303, 2.964], [5.364, 7.923, 1.352], [9.44, 6.623, 3.919], [7.034, 1.062, 6.402], [10.87, 7.817, 9.095], [5.949, 7.468, 9.527], [4.123, 6.242, 4.528], [3.18, 8.073, 8.939], [10.591, 2.718, 1.482], [9.989, 0.222, 9.997], [3.755, 3.492, 9.493], [6.828, 9.608, 6.15], [9.037, 5.933, 9.473], [8.443, 4.09, 1.985], [5.122, 4.985, 7.879], [3.856, 9.552, 3.529], [6.701, 5.725, 2.986], [2.274, 3.274, 7.51], [3.758, 4.218, 3.211], [4.176, 1.406, 4.15], [10.377, 8.677, 6.087], [7.671, 1.326, 9.158], [1.92, 0.853, 5.808], [1.891, 4.487, 0.167], [1.222, 1.866, 10.316], [8.982, 10.099, 7.664], [5.078, 7.617, 6.982], [2.702, 5.852, 7.702], [4.546, 3.12, 0.723], [8.588, 8.563, 9.542], [8.377, 3.604, 8.041], [6.314, 10.284, 2.346], [6.237, 3.417, 9.621], [6.55, 5.72, 5.564], [2.084, 7.136, 0.147], [4.113, 9.627, 10.847], [6.915, 8.007, 4.154], [10.443, 0.07, 2.098], [10.77, 8.713, 0.703], [2.002, 4.192, 5.171], [8.198, 1.568, 1.583], [0.179, 2.294, 4.277], [2.279, 9.456, 1.421], [6.294, 4.834, 0.638], [4.804, 1.614, 7.694], [10.824, 3.655, 6.645], [2.254, 2.36, 2.222]], "Si": [[9.046, 2.862, 1.112], [0.475, 0.613, 9.547], [5.041, 4.087, 10.524], [7.728, 2.894, 9.362], [1.345, 5.873, 0.836], [6.872, 4.381, 2.097]], "Ta": [[0.596, 1.601, 2.675], [6.682, 7.55, 6.015], [5.688, 10.956, 7.17], [8.129, 10.753, 2.199], [4.204, 3.37, 7.444], [1.334, 5.072, 6.704], [8.196, 10.529, 9.531], [3.182, 10.986, 4.673], [4.149, 2.421, 2.39], [9.774, 4.879, 8.197], [4.428, 6.69, 8.509], [4.549, 9.763, 1.771], [9.812, 7.464, 10.677], [2.44, 8.899, 10.468], [0.363, 1.846, 6.28], [8.068, 7.294, 2.878]], "Ti": [[5.335, 4.895, 4.427], [0.613, 9.561, 2.201], [6.111, 6.829, 0.167], [2.576, 5.447, 3.924], [8.308, 10.912, 5.876], [1.871, 3.454, 9.723], [9.612, 8.342, 7.785], [10.851, 7.438, 4.906]]}}, "structure_relaxed_by_dft": {"cubic_cell_side_angstrom": 10.999, "positions_angstrom": {"O": [[0.558, 8.358, 3.537], [6.303, 10.306, 8.711], [10.483, 6.121, 6.913], [0.462, 1.067, 7.955], [10.703, 6.045, 0.582], [7.848, 10.284, 0.248], [4.128, 10.387, 6.244], [8.345, 10.895, 4.048], [1.451, 5.678, 2.542], [0.484, 4.596, 8.896], [4.572, 5.715, 10.388], [4.69, 3.759, 5.693], [1.55, 10.947, 3.389], [1.43, 6.473, 5.362], [1.476, 10.288, 9.682], [8.146, 7.388, 7.096], [4.392, 0.634, 1.605], [8.968, 8.9, 2.359], [8.03, 7.029, 0.824], [8.795, 3.207, 10.536], [9.793, 0.992, 5.995], [6.003, 3.332, 2.98], [5.416, 7.898, 1.413], [9.465, 6.603, 3.915], [7.006, 1.121, 6.292], [10.908, 7.816, 9.076], [5.961, 7.522, 9.55], [4.052, 6.257, 4.469], [3.027, 7.858, 9.019], [10.597, 2.708, 1.452], [9.995, 0.19, 9.932], [3.723, 3.554, 9.511], [6.775, 9.662, 6.151], [9.07, 6.0, 9.488], [8.448, 4.077, 1.993], [5.259, 5.018, 7.952], [3.882, 9.556, 3.518], [6.737, 5.754, 2.991], [2.178, 3.214, 7.576], [3.7, 4.148, 3.262], [4.204, 1.373, 4.154], [10.409, 8.653, 6.05], [7.731, 1.362, 9.031], [1.924, 0.909, 5.746], [1.785, 4.426, 0.21], [1.184, 1.852, 10.246], [8.964, 10.068, 7.594], [5.05, 7.674, 7.001], [2.886, 5.624, 7.627], [4.475, 3.185, 0.766], [8.62, 8.584, 9.522], [8.265, 3.726, 8.055], [6.353, 10.207, 2.303], [6.203, 3.345, 9.714], [6.485, 5.812, 5.543], [2.132, 7.038, 0.367], [4.031, 9.45, 10.839], [7.021, 8.064, 4.15], [10.451, 0.049, 2.036], [0.055, 8.733, 0.534], [1.906, 4.092, 5.229], [8.197, 1.554, 1.593], [0.131, 2.286, 4.25], [2.327, 9.499, 1.458], [6.29, 4.841, 0.665], [4.796, 1.764, 7.651], [10.752, 3.663, 6.708], [2.272, 2.265, 2.208]], "Si": [[9.043, 2.849, 1.107], [0.495, 0.563, 9.478], [5.02, 4.108, 10.555], [7.697, 2.914, 9.352], [1.275, 5.794, 0.934], [6.883, 4.392, 2.119]], "Ta": [[0.584, 1.581, 2.655], [6.661, 7.648, 6.017], [5.66, 0.084, 7.157], [8.147, 10.701, 2.15], [4.143, 3.529, 7.472], [1.312, 5.037, 6.761], [8.192, 10.546, 9.454], [3.18, 10.956, 4.67], [4.166, 2.388, 2.404], [9.741, 4.901, 8.196], [4.48, 6.713, 8.548], [4.522, 9.733, 1.721], [9.822, 7.504, 10.664], [2.278, 8.777, 10.531], [0.371, 1.883, 6.254], [8.106, 7.29, 2.859]], "Ti": [[5.304, 4.95, 4.426], [0.635, 9.554, 2.204], [6.134, 6.836, 0.194], [2.516, 5.347, 3.97], [8.3, 10.946, 5.841], [1.836, 3.451, 9.712], [9.639, 8.323, 7.743], [10.887, 7.398, 4.887]]}}, "run_times": ["melt and quench on the learned potential PET-MAD-S 1.6 (with VASP's single points, to correct its pressure), 6 runs (98 to 102 atoms): 3,750 to 6,588 s each on 4 vCPUs (AMD EPYC, Intel Xeon).", "r²SCAN+rVV10 relaxation in VASP, 6 runs (98 to 102 atoms): 1,284 to 3,074 s each on 16 vCPUs (AMD EPYC, Intel Xeon).", "r²SCAN response to a field in VASP, 4 runs (98 atoms): 1,445 to 2,441 s each on 16 vCPUs (AMD EPYC, Intel Xeon).", "r²SCAN response to a field in VASP (again, by damped steps, as the Born charges had missed their sum rule), 2 runs (98 atoms): 3,742 to 5,773 s each on 16 vCPUs (AMD EPYC).", "r²SCAN+rVV10 force constants in VASP, 4 runs (98 atoms): 704 to 1,171 s each on 16 vCPUs (AMD EPYC, Intel Xeon).", "r²SCAN+rVV10 elastic constants in VASP, 6 runs (98 to 102 atoms): 1,090 to 1,969 s each on 16 vCPUs (AMD EPYC, Intel Xeon).", "HSE06 levels in VASP, 4 runs (98 atoms): 207 to 332 s each on 16 vCPUs (AMD EPYC, Intel Xeon).", "r²SCAN optical spectrum in VASP, 4 runs (98 atoms): 538 to 863 s each on 16 vCPUs (AMD EPYC)."]}